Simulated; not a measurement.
{"formula": "Ba2CaMg3F12", "space_group": "R-3m", "property": "elastic stiffness", "method": {"name": "r²SCAN, from the stresses under strains of about 1% with the atoms relaxed, at 0 K", "program": "dft", "known_error": "In our tests of r²SCAN on semiconductors and insulators without moments, the bulk modulus was typically 6% from the measured one (167 crystals), and the shear modulus 4%, mostly too high (57)."}, "notes": ["The constants are the independent ones, in Voigt's notation, with x along a and y in the plane of a and b.", "The first three moduli are a polycrystal's, as Hill's means of Reuss's and Voigt's bounds, and they give the sound speeds and the Debye temperature. The hydrostatic bulk modulus is a single crystal's, in the limit of zero pressure. The minimum conductivity is Cahill's estimate of what vibrations alone would carry in the same solid fully disordered, at high temperature, and isn't the crystal's.", "An elastically stable crystal can still have unstable vibrations.", "The remaining notes are on the crystal's structure and ground state.", "The gap of a halide in r²SCAN is typically 25 to 35% too narrow, by our tests."], "structure": {"cell": {"a": 7.183, "c": 16.701}, "sites": [["Ba", "6c", 0, 0, 0.3885], ["Ca", "3a", 0, 0, 0], ["Mg", "9d", 0.5, 0, 0.5], ["F", "18h", 0.1334, 0.8666, 0.1444], ["F", "18h", 0.1486, 0.8514, 0.7146]], "relaxed_in": "r²SCAN", "starting_structure": "a calculated one from the Alexandria database"}, "values": {"bulk_modulus_GPa": 69.4, "shear_modulus_GPa": 26.6, "young_modulus_GPa": 70.7, "poisson_ratio": 0.33, "elastically_stable": true, "elastic_constants_GPa": {"C11": 110, "C12": 57.7, "C13": 45.2, "C33": 110, "C44": 24.0, "C14": 0.1}, "density_g_per_cm3": 4.11, "hydrostatic_bulk_modulus_GPa": 69.3, "bulk_modulus_bounds_GPa": [69.3, 69.4], "shear_modulus_bounds_GPa": [26.3, 26.8], "universal_anisotropy_index": 0.1, "bulk_over_shear_modulus": 2.61, "young_moduli_along_x_y_z_GPa": [74.2, 74.2, 85.2], "linear_compressibilities_along_x_y_z_per_TPa": [4.52, 4.52, 5.4], "longitudinal_sound_speed_km_per_s": 5.05, "transverse_sound_speed_km_per_s": 2.54, "mean_sound_speed_km_per_s": 2.85, "debye_temperature_K": 354, "minimum_lattice_thermal_conductivity_W_per_m_K": 0.98}, "ground_state": {"method": "r²SCAN", "program": "dft", "energy_above_hull_meV_per_atom": 88, "magnetic_order": "none"}, "run_times": {"this_property": ["r²SCAN relaxation in a fixed cell for the elastic constants, 5 runs (18 atoms, 80 k-points): from 4 s (1 step) to 17 s (6 steps) on 16 vCPUs, summing to 55 s."]}}